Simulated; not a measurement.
{"formula": "Sr6AsP2", "space_group": "Pnnm", "property": "magnetic moments under pressure", "method": {"name": "r²SCAN+rVV10, from cells of slightly less and more volume with the shape and atoms relaxed, at 0 K", "program": "dft", "known_error": "In our tests of r²SCAN on three strongly magnetic metals, the net moment's fall with pressure was within 12% of the measured one in two of them, but three times too small in YFe₂, and in 29 crystals whose d ln m/d ln V was 1 or more, another meta-GGA found no magnetic order in half, and typically differed by a factor of two in the rest."}, "caution": "Some of these results are doubtful; see the notes after them.", "values": {"log_moment_slope_with_log_volume": -0.03, "hydrostatic_bulk_modulus_GPa": 26.6}, "structure": {"cell": {"a": 7.203, "b": 7.707, "c": 12.795}, "sites": [["Sr", "4g", 0.2191, 0.3448, 0], ["Sr", "8h", 0.2439, 0.8194, 0.1653], ["As", "2a", 0, 0, 0], ["P", "4f", 0, 0.5, 0.1833]], "relaxed_in": "r²SCAN+rVV10", "starting_structure": "a calculated one from the Alexandria database"}, "ground_state": {"method": "r²SCAN+rVV10", "program": "dft", "energy_above_hull_meV_per_atom": 75, "magnetic_order": "ferromagnetic", "kind_of_order_is_decided_in_this_method": false}, "notes_on_the_results": {"notes": ["With 2% less and more volume (steps of 0.02 in ln V), and the shape and atoms relaxed, in the same magnetic order, the pressure changes by +0.55 and −0.51 GPa, which is a bulk modulus of 26.6 GPa. Each 1% of volume changes a by 0.39%, b by 0.30% and c by 0.31%.", "The integral of the spin density's size, which is 0.20 μB per atom, changes by +0.11% when squeezed and by −0.02% when stretched, so d ln m/d ln V is −0.03. The net moment changes by +0.001 and −0.002 μB per formula unit.", "Its elastic constants didn't settle whether the structure is mechanically stable, and these results are for it with its symmetry kept.", "The remaining notes are on the crystal's structure and ground state.", "The magnetic order is undecided, since a rougher run with opposed spins, which are slight within the atomic spheres, ended near or below parallel spins and wasn't followed up. DFT often gives a metal weak moments that the real one lacks, so this one's may not be real.", "A distortion to a lower symmetry shifts atoms by up to 0.01 Å, which is averaged out in the structure that is given."]}, "run_times": {"this_property": ["r²SCAN+rVV10 relaxation in a fixed cell, 6 runs (18 atoms, 144 k-points, spin-polarised): from 2.0 min to 6.2 min (both of those: 4 steps) on 16 vCPUs, summing to 27 min."]}}